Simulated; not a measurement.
{"formula": "HgZnS2", "space_group": "Pmn2_1", "property": "point defect", "of": {"defect": "N on S's site", "site": ["S", "2a", 0, 0.4409, 0.1331]}, "method": {"name": "r²SCAN supercell at one k-point, searched from several starting structures in PBEsol, corrected for its size, and set against HSE06's band edges", "program": "VASP 6.6.1, with our DFT code for the band edges and the permittivity, and pydefect 0.10.1 for the correction", "known_error": "Twenty-four acceptors' levels were 0.26 eV from measured ones on average, and mostly too deep; formation energies were 0.5 eV off for Schottky and Frenkel pairs, nearly all in halides, and a like calculation of neutral oxygen vacancies was 0.8 eV off."}, "notes": ["Only the nearest neighbours are listed, so longer bonds may be left out."], "caution": "Some of these results are doubtful; see the notes after them.", "structure": {"cell": {"a": 3.957, "b": 7.012, "c": 6.495}, "sites": [["Hg", "2a", 0, 0.1002, 0], ["Zn", "2a", 0, 0.4212, 0.4962], ["S", "2a", 0, 0.1066, 0.6062], ["S", "2a", 0, 0.4409, 0.1331]], "relaxed_in": "r²SCAN", "starting_structure": "a calculated one from the Alexandria database"}, "values": {"stable_charges": null, "transition_levels": null, "formation_energy_with_fermi_level_at_valence_band_top_eV": null, "formation_energy_with_fermi_level_in_mid_gap_eV": null}, "ground_state": {"method": "r²SCAN", "program": "our DFT code", "energy_above_hull_meV_per_atom": 39, "magnetic_order": "none"}, "notes_on_the_results": {"notes": ["Charges from +3 to −1 were calculated, in a supercell of 48 atoms whose images lie 9.6 Å apart. There, at one mean-value k-point, away from Γ, VASP relaxed 17 defect structures with PBEsol, and then, with r²SCAN, the best at each charge that the defect held. A relaxation stops, often at its first step in the second functional, once it is predicted to gain under 4 meV more in the first or 8 meV in the second, and that gain is counted. One that runs out of steps may have up to 50 meV left. The size correction (after Kumagai and Oba) uses a static permittivity of 12.1 to 14.9 by axis. Of two sites it is on the one that is lowest at a charge of −1, by 0.12 eV in PBEsol. Its other charges were started only there, and on another site its levels may differ.", "The band edges are HSE06's, by our DFT code, 1.5 eV apart. Aligned by the mean electrostatic potential, HSE06's valence-band top lies 0.37 eV below r²SCAN's, and its conduction-band bottom 0.23 eV above r²SCAN's, whose gap is 0.89 eV with the supercell's settings. These values leave out spin–orbit coupling, which hardly changes the ground state's gap. Unless it is said below, a deep level stays put while those edges move, so its depth changes by that edge's shift.", "The defect's levels aren't settled, since at a charge of +3 the whole cell rearranged. Started from the same rearrangement, the perfect supercell gains nothing that matters in PBEsol, so the rearrangement is the defect's own, and reaches too far for this cell.", "The study goes on without counting those runs of the defect, so none of the numbers below is settled. That leaves no calculated state at a charge of +3, though one there may be stable. It may lie far lower, so any formation energy below may be far too high, and any charge beyond those that were calculated is a guess. As the Fermi level rises through the gap, the defect's charge goes from +2 to −1. (+2/−1) lies 0.28 eV above the valence-band top and 1.22 eV below the conduction-band bottom. It takes more than one electron at once (negative U), and there the charge +1 lies 0.17 eV higher and 0 lies 0.25 eV higher by a hydrogen-like estimate.", "At a charge of −1, it has 3 Zn at 1.98 Å and 1 Hg at 2.19 Å, where S had 3 Zn at 2.37 Å and 1 Hg at 2.54 Å. At a charge of +2, with one unpaired electron and 68% of the atoms' spin on one N, it has 1 S at 1.65 Å and 2 Zn at 2.01 to 2.05 Å, where S had 3 Zn at 2.37 Å and 1 Hg at 2.54 Å (of which 1 Hg is now 4.22 Å away and 1 Zn is now 3.09 Å away), and lies 0.9 Å off the site, and one S atom has moved 1.6 Å towards the defect's site.", "Formation energy, not settled: 3.60 eV with the Fermi level in mid-gap (3.52 eV at the valence-band top and 2.85 eV at the conduction-band bottom), under the conditions of growth that favour the defect most, with chemical potentials, counted from the elements at 0 K, of −1.03 eV for N and −0.48 eV for S, in equilibrium with elemental Hg, N₂ gas at 1000 K and 1 bar and solid HgS from the Materials Project. These energies put the crystal 39 meV per atom above its competing phases of other formulas, so it is taken as level with them, which narrows the chemical potentials' range or fixes them.", "At a charge of +3 at least one starting structure didn't settle, or rearranged the whole cell, and is left out. That near the valence-band top, and at so high a charge, (+2/−1) may not lie in the gap at all, given the error of the correction for the cell's size.", "These further numbers aren't settled. A state at a charge of +3 isn't counted, since the whole cell rearranged. If it is counted, then by r²SCAN's own states, at +3, +2, +1 and −1, (+3/−1) lies 0.28 eV above the valence-band top.", "The remaining notes are on the crystal's structure and ground state.", "Another structure of this formula, one built by analogy in space group P-4m2, lies 5 meV per atom below the crystal.", "Without spin–orbit coupling, a narrow gap in r²SCAN of a compound of Sb, Te, Hg or Tl can be too wide as well as too narrow."]}, "run_times": {"this_property": ["Our DFT code, r²SCAN single point (8 atoms, 54 k-points): 9 s on 4 vCPUs (Intel Xeon).", "Our DFT code, HSE06 single point (8 atoms, 108 k-points): 96 s on 16 vCPUs (Intel Xeon).", "Our DFT code, r²SCAN single point with band energies (8 atoms, 108 k-points, bands at 4 k-points): 12 s on 4 vCPUs (Intel Xeon).", "Our DFT code, r²SCAN DFPT Γ-point phonons, permittivity and Born charges with their ground state (8 atoms, 128 k-points, further k-points of its own for the field's response): 47 s on 16 vCPUs (Intel Xeon).", "pydefect, finite-size charge corrections, 18 runs: 2 s each on 4 vCPUs (Intel Xeon), summing to 36 s.", "Its runs, timed or not, include those on the perfect crystal, and any on an element, but not those behind its hull of competing phases."]}}